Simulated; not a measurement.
{"formula": "Ra2MnTaO6", "space_group": "I4/mmm", "property": "effective masses", "method": {"name": "r²SCAN+U without spin–orbit coupling or phonons, as the bare bands' conductivity masses, averaged over each edge's carriers at 300 K", "program": "The DFT code and BoltzTraP2 26.3.1", "known_error": "We have no test on magnets, whose masses depend strongly on the functional and the U."}, "notes": ["A carrier's mass is the harmonic mean over directions.", "The distance to the next band is the least at one k-point, among the states within 0.1 eV of the edge.", "The moments are held in their order, which a real crystal may have lost at 300 K. Another order, even of nearly the same energy, can halve or double a heavy mass.", "Values are capped at 50 mₑ. A heavier mass is only rough, and the interpolation's noise can make it far too light.", "These masses can depend strongly on the U, and with the same U two codes differed by a quarter in one of our tests. Real carriers in such a crystal may hop as small polarons, which are left out.", "The remaining notes are on the crystal's structure and ground state.", "Nearly all the compounds of Ra from which the hull is built are copies of like elements' compounds, so a missing competing phase is likelier than usual.", "In our tests on oxides, the gap in r²SCAN with a U missed measured ones by 0.5 eV on average, and was about as often too wide as too narrow.", "r²SCAN+U can choose the wrong magnetic order, or give one to a crystal that really has none."], "caution": "Some of these results are doubtful; see the notes after them.", "structure": {"cell": {"a": 5.634, "c": 8.916}, "sites": [["Ra", "4d", 0, 0.5, 0.25], ["Mn", "2a", 0, 0, 0], ["Ta", "2b", 0, 0, 0.5], ["O", "4e", 0, 0, 0.2792], ["O", "8h", 0.2456, 0.2456, 0]], "relaxed_in": "r²SCAN+U (U = 1.7 eV on Mn)", "starting_structure": "a guess, made by putting other elements into another crystal's structure, with its cell estimated from like compounds, by learned potentials and a fit to DFT's volumes"}, "values": {"electron_mass_mₑ": 0.52, "electron_masses_by_direction_mₑ": {"in the ab plane": 0.34, "along c": "over 50"}, "electron_density_of_states_mass_mₑ": 2.1, "effective_density_of_conduction_states_at_300_K_per_cm3": 7.6e+19, "distance_to_the_next_conduction_band_of_its_spin_eV": 1.72, "hole_mass_mₑ": 0.89, "hole_masses_by_direction_mₑ": {"in the ab plane": 2.9, "along c": 0.37}, "hole_density_of_states_mass_mₑ": 2.3, "effective_density_of_valence_states_at_300_K_per_cm3": 8.8e+19, "distance_to_the_next_valence_band_of_its_spin_eV": 0.42}, "ground_state": {"method": "r²SCAN+U", "program": "dft", "energy_above_hull_meV_per_atom": 29, "magnetic_order": "antiferromagnetic"}, "notes_on_the_results": {"notes": ["Electrons: 0.34 mₑ in the ab plane and 2400 along c, with a harmonic mean of 0.52. Their density-of-states mass, with all bands and valleys, is 2.09 mₑ. At the edge's own wavevector, the next band of its spin lies 2.02 eV higher. Among the states within 0.1 eV of the edge, that vertical distance falls to about 1.72 eV.", "The gap of these bands, 1.28 eV, is well under HSE06's, 2.73, but HSE06 can overstate the gaps of such compounds, so either may be the nearer.", "The magnetic cell is twice as large as the crystal's primitive cell. That folds the bands, so the next band can be the same one, brought from another wavevector.", "The remaining notes are on the crystal's structure and ground state.", "In rougher runs, whose k-points may differ, another magnetic order lies only 0.4 meV per Mn above the one that is given, and has a gap in r²SCAN+U that is about 0.7 eV wider."]}, "run_times": {"this_property": ["r²SCAN+U single point with band energies, 6 runs (20 atoms, 216 k-points, spin-polarised): from 55 s (bands at 42 k-points) to 3.8 min (bands at 255 k-points) on 16 vCPUs (Intel Xeon), summing to 15 min.", "BoltzTraP2, band interpolation and Boltzmann transport (20 atoms, 6 bands, 765 irreducible k-points): 17 s on 4 vCPUs (AMD EPYC).", "Together these used 4.1 vCPU-hours."]}}